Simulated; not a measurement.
{"formula": "CrTi5(PO4)6", "space_group": "P1", "property": "Bader charges", "method": {"name": "r²SCAN+U (U = 1 eV on Cr and 1.4 eV on Ti), with Bader's analysis of the density", "program": "our DFT code", "known_error": "In our tests on over 100 crystals, our DFT code's and VASP's mean charges of an element differed by 0.01 e in the median, and by about 0.3 e at most, in perchlorates, where our DFT code's match a calculation with all the electrons."}, "notes": ["Sites are numbered by element in the order of the structure's list, and are given only where an element's atoms differ by 0.05 e or more.", "A Bader charge is not an oxidation state: in a salt it's usually smaller, and in an alloy it also counts how the atoms share the space.", "Our own script averages the atoms' charges, and gives any maximum of the density on a bond between two like atoms of a non-metal or metalloid to those atoms.", "The remaining notes are on the crystal's structure and ground state.", "In our tests on oxides, the gap in r²SCAN with a U missed measured ones by 0.5 eV on average, and was about as often too wide as too narrow.", "r²SCAN+U can choose the wrong magnetic order, or give one to a crystal that really has none.", "With a U, an order of the d orbitals can distort a crystal far more than it really does."], "caution": "The crystal's structure or ground state is in some doubt; see the notes after the results.", "values": {"mean_charges_e": {"Cr": 2.01, "Ti": 2.15, "P": 3.91, "O": -1.51}, "charges_of_unlike_sites_e": {"Ti1": 1.92, "Ti2": 2.34, "Ti3": 2.24, "Ti4": 2.0, "Ti5": 2.24}, "mean_basin_volumes_Å3": {"Cr": 7.6, "Ti": 8.7, "P": 2.8, "O": 15.3}}, "structure": {"cell": {"a": 8.419, "b": 8.42, "c": 8.468, "alpha": 61.57, "beta": 61.54, "gamma": 61.69}, "sites": [["Cr", "1a", 0, 0, 0], ["Ti", "1a", 0.143, 0.1436, 0.1448], ["Ti", "1a", 0.2816, 0.2824, 0.2849], ["Ti", "1a", 0.4981, 0.4994, 0.4984], ["Ti", "1a", 0.6403, 0.6402, 0.6414], ["Ti", "1a", 0.782, 0.781, 0.7844], ["P", "1a", 0.0978, 0.6873, 0.3873], ["P", "1a", 0.1819, 0.6026, 0.8915], ["P", "1a", 0.3867, 0.0972, 0.6868], ["P", "1a", 0.6019, 0.8905, 0.1821], ["P", "1a", 0.6876, 0.3862, 0.1004], ["P", "1a", 0.8898, 0.1829, 0.6054], ["O", "1a", 0.0291, 0.6358, 0.8222], ["O", "1a", 0.0471, 0.2016, 0.4066], ["O", "1a", 0.0812, 0.8855, 0.2314], ["O", "1a", 0.1416, 0.7577, 0.9589], ["O", "1a", 0.1446, 0.529, 0.3175], ["O", "1a", 0.199, 0.4035, 0.0498], ["O", "1a", 0.2317, 0.0797, 0.8842], ["O", "1a", 0.251, 0.6491, 0.4583], ["O", "1a", 0.3175, 0.1431, 0.5288], ["O", "1a", 0.3812, 0.5847, 0.735], ["O", "1a", 0.4018, 0.0487, 0.2], ["O", "1a", 0.4582, 0.2511, 0.6476], ["O", "1a", 0.5289, 0.3158, 0.1474], ["O", "1a", 0.5446, 0.899, 0.697], ["O", "1a", 0.5829, 0.7347, 0.3801], ["O", "1a", 0.6353, 0.8221, 0.0291], ["O", "1a", 0.6498, 0.4565, 0.2535], ["O", "1a", 0.6983, 0.5431, 0.9037], ["O", "1a", 0.7331, 0.3826, 0.5868], ["O", "1a", 0.7568, 0.959, 0.142], ["O", "1a", 0.8205, 0.0292, 0.6396], ["O", "1a", 0.8865, 0.2304, 0.0831], ["O", "1a", 0.8999, 0.6971, 0.5449], ["O", "1a", 0.9569, 0.1442, 0.7596]], "relaxed_in": "r²SCAN+U (U = 1 eV on Cr and 1.4 eV on Ti)", "starting_structure": "a calculated one from the Materials Project"}, "ground_state": {"method": "r²SCAN+U", "program": "our DFT code", "energy_above_hull_meV_per_atom": 46, "magnetic_order": "ferrimagnetic", "kind_of_order_is_decided_in_this_method": false}, "notes_on_the_results": {"notes": ["The remaining notes are on the crystal's structure and ground state.", "The crystal's structure is within 0.1 Å of space group R3.", "The crystal's relaxation began in space group R3 with 36 atoms in the primitive cell, and didn't keep that symmetry.", "The magnetic order is undecided, since the lowest states are too close to rank with confidence."]}, "run_times": {"this_property": ["Our DFT code, r²SCAN+U single point with Bader charges (36 atoms, 108 k-points, spin-polarised): 4.0 min on 16 vCPUs (Intel Xeon)."]}}